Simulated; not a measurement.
{"formula": "InSi23", "space_group": "Pm-3n", "property": "lattice thermal conductivity", "of": {"temperature_K": 300}, "method": {"name": "the phonons' Boltzmann equation with three-phonon, four-phonon and isotope scattering but none by electrons, and wave-like tunnelling between branches, on forces from r²SCAN", "program": "The DFT code, phono3py 4.13 and FourPhonon 1.3, with our own scripts for the force constants", "known_error": "In our test on six metals, against the lattice's part in published calculations that have the electrons' scattering, three came within 15% and three were about 2 to 4 times too high, and four carbides and nitrides that we checked for their high values were 4 to 9 times too high."}, "notes": ["The conductivity is a mean over directions, for the perfect lattice as it is at 0 K, whether or not that survives to this temperature.", "The force constants were fitted to the forces in 24 randomly displaced supercells, without the long-range forces of Born charges, which need a gap.", "In r²SCAN the crystal has no gap, or one of under 0.1 eV. Heat that electrons carry, which is most of a good metal's, is left out, and so is their scattering of phonons. In our test, InAs, InSb and black phosphorus, whose calculated gaps are under 0.1 eV, came within 13% of their measured conductivities. Cu, TiC and θ-TaN came within 15% of the lattice's part in published calculations that have that scattering, but W was 4 times as high. Al was about 2 to 3.5 times as high as published even without it. TiN, HfN, TaC and NbC, which were checked for their high values, were 4 to 9 times as high as published lattice parts.", "The strongest bonds set the cubic forces' share, which says little of a loosely held atom.", "The carriers' medians are weighted by the heat that each mode carries, and that of the free path needn't be the product of the other two. These medians follow whichever modes still carry the heat, so more scattering can raise them.", "Branches are counted from the lowest at each wavevector.", "The phonons' mesh has 125 wavevectors, and a listed mode's share of the heat is that of all its equivalent wavevectors together. The modes nearest Γ also stand for the longer waves that the mesh misses, so their shares, and those of the lowest frequencies, depend on the mesh.", "Tunnelling between branches is in the conductivity, and is left out of the shares of the heat and of the medians.", "The grains' walls are taken to scatter every phonon.", "The heat capacity and the diffusivity too are the vibrations' alone.", "The supercells' electrons are smeared by 0.2 eV, which weakens any anomaly that comes from the Fermi surface.", "Wavevectors q are in the reciprocal axes of the conventional cell."], "caution": "Some of these results are doubtful; see the notes after them.", "structure": {"cell": {"a": 10.21}, "sites": [["In", "2a", 0, 0, 0], ["Si", "6c", 0.25, 0, 0.5], ["Si", "16i", 0.1836, 0.1836, 0.1836], ["Si", "24k", 0, 0.3083, 0.1173]], "relaxed_in": "r²SCAN", "starting_structure": "a calculated one from the Alexandria database"}, "values": {"conductivity_W_per_m_K": 14, "isotopically_pure_conductivity_W_per_m_K": 14, "conductivity_in_100_nm_grains_W_per_m_K": 6.3, "frequency_below_which_heat_is_carried_in_100_nm_grains_cm-1": {"50%": 129, "90%": 255}, "percent_of_heat_by_the_lowest_three_branches_in_100_nm_grains": 12, "lattice_thermal_diffusivity_mm2_per_s": 9.1, "isochoric_heat_capacity_MJ_per_m3_K": 1.53, "heat_carriers": {"median_free_path_nm": 89, "median_speed_km_per_s": 3.4, "median_lifetime_ps": 27, "percent_of_heat_capacity_that_carries_half_the_heat": 0.56}, "frequency_below_which_heat_is_carried_cm-1": {"50%": 84, "90%": 228}, "percent_of_heat_by_frequency_cm-1": {"0 to 50": 40, "50 to 100": 22, "100 to 150": 13, "150 to 200": 6, "200 to 250": 13, "250 to 300": 2, "over 300": 3}, "percent_of_heat_by_branch": {"1": 22, "2": 13, "3": 5, "4": 0, "5": 0, "6": 0, "7 to 144": 59}, "modes_that_carry_the_most_heat": [{"branch": 2, "at": "q = (1/5, 0, 0)", "equivalent_wavevectors": 6, "frequency_cm-1": 30, "speed_km_per_s": 4.3, "lifetime_ps": 220, "percent_of_heat": 10.7}, {"branch": 1, "at": "q = (1/5, 0, 0)", "equivalent_wavevectors": 6, "frequency_cm-1": 30, "speed_km_per_s": 4.3, "lifetime_ps": 220, "percent_of_heat": 10.7}, {"branch": 1, "at": "q = (1/5, 1/5, 0)", "equivalent_wavevectors": 12, "frequency_cm-1": 38, "speed_km_per_s": 3.4, "lifetime_ps": 170, "percent_of_heat": 8.9}, {"branch": 3, "at": "q = (1/5, 0, 0)", "equivalent_wavevectors": 6, "frequency_cm-1": 46, "speed_km_per_s": 5.1, "lifetime_ps": 74, "percent_of_heat": 5.2}, {"branch": 9, "at": "q = (1/5, 1/5, 0)", "equivalent_wavevectors": 12, "frequency_cm-1": 84, "speed_km_per_s": 6.0, "lifetime_ps": 30, "percent_of_heat": 4.8}, {"branch": 9, "at": "q = (1/5, 1/5, 1/5)", "equivalent_wavevectors": 8, "frequency_cm-1": 98, "speed_km_per_s": 6.9, "lifetime_ps": 29, "percent_of_heat": 3.6}, {"branch": 56, "at": "q = (2/5, 2/5, 1/5)", "equivalent_wavevectors": 24, "frequency_cm-1": 217, "speed_km_per_s": 5.4, "lifetime_ps": 16, "percent_of_heat": 2.7}, {"branch": 2, "at": "q = (1/5, 1/5, 1/5)", "equivalent_wavevectors": 8, "frequency_cm-1": 46, "speed_km_per_s": 2.8, "lifetime_ps": 86, "percent_of_heat": 1.8}], "heat_capacity_weighted_anharmonic_linewidth_percent_of_frequency": 0.83, "cubic_forces_at_classical_thermal_displacements_percent_of_harmonic": 16, "four_phonon_percent_of_heat_carrying_phonons_scattering": 10, "tunnelling_percent_of_conductivity": 5}, "ground_state": {"method": "r²SCAN", "program": "dft", "energy_above_hull_meV_per_atom": 118, "magnetic_order": "none"}, "notes_on_the_results": {"notes": ["The conductivity would be 21% higher without four-phonon scattering, and 1% higher in the relaxation-time approximation. The rise without four-phonon scattering is more than those collisions' share suggests, partly since it rests on modes with little other scattering, which are sampled coarsely.", "Our own correction for the longest sound waves, which phono3py's mesh samples poorly, gives 16% of the conductivity.", "Tunnelling isn't calculated again for the mean values without four-phonon scattering, with one isotope of each element and in grains, but is held at 0.66 W/(m K).", "By the fitted force constants, the lowest optical mode at Γ is 62 cm⁻¹, with 99% of its kinetic energy on In; and the lowest mode of the waves that double the cell, at M, is 55 cm⁻¹, with 92% of its kinetic energy on In.", "A separate calculation of its harmonic spectrum, by frozen waves, found no imaginary mode at its own wavevectors.", "The remaining notes are on the crystal's structure and ground state.", "The ground state's Fermi level lies about 0.3 eV above a gap of about 1.0 eV, with 2 electrons between them for every 48 atoms."]}, "run_times": {"this_property": ["Drawing of randomly displaced supercells: 4 s on 4 vCPUs (Intel Xeon).", "r²SCAN single point, 28 runs: from 45 s (192 atoms, 4 k-points) to 4.0 min (240 atoms, 12 k-points) on 16 vCPUs (AMD EPYC), summing to 55 min.", "phono3py and FourPhonon, phonon Boltzmann transport with three-phonon scattering and randomly sampled four-phonon processes, after a fit of force constants to given forces (48 atoms, 125 three-phonon q-points): 2.8 min on 16 vCPUs (AMD EPYC).", "Together these used 15 vCPU-hours."]}}